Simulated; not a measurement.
{"material": "amorphous Ni₆₆Si₃₄", "nominal_atomic_percent": {"Ni": 66.0, "Si": 34.0}, "how_its_cells_were_made": "The learned potential PET-MAD-S 1.6 cooled 6 melts of about 100 atoms (starting temperature 1600 to 2100 K) at 18 to 68 K/ps, with its pressure corrected to DFT's, to 45% of their starting temperature, and then to 300 K in a few ps. VASP, in r²SCAN at one k-point, without spin, then relaxed each glass's atoms and volume at 0 K. So fast a quench leaves more disorder than a real glass has, and the composition may really crystallise or unmix.", "cells": 5, "density": {"method": "The volume that VASP's r²SCAN gave after the learned potential's quench.", "known_error": "Against 31 measured amorphous metals it was 3% high on average, and its root-mean-square error in a change was 9%.", "g_per_cm3": 7.28}, "resistivity": {"method": "Calculated by the Kubo–Greenwood formula, in r²SCAN without spin, by our plane-wave PAW DFT code, at 500 eV on a shifted 3×3×3 mesh. The formula's delta function is broadened to a half-width of 0.1 eV at 1/e of its height. The cells' conductivities are averaged over the axes and then over the cells. The structure is VASP's relaxed one, with no thermal motion, so the temperature enters only by the Fermi function. Spin–orbit coupling, localisation beyond the cell, and a real sample's impurities, voids and surfaces are left out.", "known_error": "It narrowly missed our bar on 93 measured amorphous metals with under 40% of Mn, Fe and Co. It was about 10% low on average, and the root-mean-square error of the logarithm was 26% (32% among films), against 53% for one constant. By a split made afterwards, the 71 that are based on transition metals give 21% against 28%, with 83% of clearly different pairs in the right order, where our bar is 85%. All ten that measure over 300 µΩ cm came out at 0.4 to 0.7 of that. Only one of the 93 held nitrogen, and none was a boride or phosphide of an early transition metal.", "numerical_tests": "In tests on other cells, a 4×4×4 mesh moved seven resistivities by −2 to +7%. In PBEsol, 200 atoms moved three glasses' by about 1%, and raised a better conductor's by 19%. Our own sum on VASP's matrix elements agreed within 3% in three cells, in r²SCAN and PBEsol.", "cautions": ["Some of these results are doubtful; see the notes after them."], "at_300_k_microohm_cm": 150.0, "its_standard_error_over_the_cells": 8.0, "by_cell_microohm_cm": {"1": 126.0, "2": 166.0, "3": 170.0, "4": 145.0, "5": 150.0}, "at_other_broadenings_microohm_cm": {"0.05 eV": 164.0, "0.2 eV": 150.0, "0.4 eV": 158.0}, "notes_on_the_results": {"cautions": ["In cells 1, 4 and 5, the program found no broadening at which the conductivity is level at 300 K.", "Among the checked alloys that were calculated at 100 to 200 µΩ cm, one constant did as well as this method (22%), so a small difference from another such alloy may not be real."]}}, "thermal_conductivity": {"method": "The electrons' part is from the same Kubo–Greenwood sums, in r²SCAN without spin, by our plane-wave PAW DFT code. The vibrations' part is by the harmonic theory of Allen and Feldman, in r²SCAN without spin, by our plane-wave PAW DFT code. That relaxed the atoms of cells 1 and 2 again, and found the force constants by perturbation theory, at 500 eV and Γ with the levels smeared by 0.2 eV. They were interpolated to 4×4×4 wavevectors, and the theory's delta function was given a standard deviation of 0.71 to 0.73 meV. The structure is frozen at every temperature. Anharmonicity and the long free paths of sound waves are left out.", "known_error": "It failed our check on 17 totals from laboratories, with a root-mean-square error of the logarithm of 44%, against 42% for a guess from one resistivity for all. Without one paper's three Fe–Sn films, whose values are indirect, those are 27 and 39%. By a split made afterwards, the seven non-magnetic ones, all bulk glasses of Zr or Pd, give 9 and 15%, but are too few to judge by. The electrons' part has the resistivity's error. In five non-magnetic glasses the vibrations' part was 0.4 to 0.8 of what the measured total leaves after the Wiedemann–Franz law. Only room temperature was compared.", "total_at_300_k_w_per_m_k": 5.76, "electrons_part_at_300_k_w_per_m_k": 4.94, "their_lorenz_number_v2_per_k2": 2.47e-08, "vibrations_part_at_300_k_w_per_m_k": 0.82, "total_by_temperature_w_per_m_k": {"100 K": 2.2, "150 K": 3.15, "200 K": 4.04, "250 K": 4.91, "300 K": 5.76, "400 K": 7.45, "500 K": 9.11, "600 K": 10.8}}, "thermopower": {"method": "The same Kubo–Greenwood sums, in r²SCAN without spin, by our plane-wave PAW DFT code.", "known_error": "It isn't converged in the mesh or the broadening, and halving or doubling that flipped its sign in about a third of 270 alloys. In three papers' nine glasses, eight of them based on Ca or Ga, its sign was right, and its root-mean-square error was 4 µV/K, against 6 for guessing zero. It didn't follow their changes with composition.", "at_300_k_microvolt_per_k": 2.6, "its_standard_error_over_the_cells": 1.0, "at_other_broadenings_microvolt_per_k": {"0.05 eV": 1.7, "0.2 eV": 2.3}}, "density_of_states": {"method": "Our sums over the same levels, in r²SCAN without spin, by our plane-wave PAW DFT code, each broadened by exp(−x²/s²) with s = 0.15 eV, and counting both spins.", "known_error": "It wasn't checked against measurements. A measured Sommerfeld coefficient is larger than the bare one, by the electrons' coupling to vibrations and spins.", "at_the_fermi_level_per_ev_and_atom": 0.44, "bare_sommerfeld_coefficient_mj_per_k2_and_mole_of_atoms": 1.0, "by_depth_below_the_fermi_level_per_ev_and_atom": {"0.5 eV": 0.81, "1 eV": 1.61, "1.5 eV": 2.1, "2 eV": 1.72, "2.5 eV": 1.57, "3 eV": 1.63, "3.5 eV": 1.32, "4 eV": 0.89, "4.5 eV": 0.73, "5 eV": 0.53, "5.5 eV": 0.4, "6 eV": 0.33, "6.5 eV": 0.31, "7 eV": 0.26, "7.5 eV": 0.1, "8 eV": 0.04}}, "thermodynamics": {"method": "Our harmonic sums over the modes of cells 1 and 2, in r²SCAN without spin, by our plane-wave PAW DFT code, at constant volume and with no part for electrons or spins.", "known_error": "They weren't checked against measurements. They leave out anharmonicity, expansion, the glass transition and the configurational entropy.", "heat_capacity_j_per_g_k": {"100 K": 0.245, "150 K": 0.345, "200 K": 0.403, "250 K": 0.437, "300 K": 0.459, "400 K": 0.482, "500 K": 0.494, "600 K": 0.501}, "vibrational_entropy_at_300_k_j_per_k_and_mole_of_atoms": 27.1, "zero_point_energy_mev_per_atom": 43.2}, "notes_on_the_results": {"remarks": ["2 of the 6 melts showed Bragg peaks at first, and ended amorphous only when cooled again, faster.", "One melt gave no relaxation. The relaxation stalled."]}, "run_times": ["r²SCAN ground state and Kubo–Greenwood sums in our DFT code, 5 runs (100 atoms): 136 to 174 s each on 16 vCPUs (AMD EPYC).", "r²SCAN relaxation, perturbation theory and Allen–Feldman sums in our DFT code, 2 runs (100 atoms): 626 s each on 16 vCPUs (AMD EPYC)."]}